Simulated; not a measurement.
{"material": "In(101) on V-ended V₃Si(001) (A15 structure)", "family": "metal films on silicides and a germanide", "design": {"metal": "In(101)", "substrate": "V3Si(001):V"}, "interface": "In(101) on V-ended V₃Si(001) (A15 structure)", "metal_structure": "body-centred tetragonal", "model": "A clean film on a clean face, at 0 K. It is strained to a common cell with at least six of its atoms to a layer, and never to a smaller one or a multiple of that, even where the two lattices match, so it usually meets the face at many different sites. The work of adhesion is the work to part them, or twice the metal's surface energy if that is less. The contact angle follows from it by the Young–Dupré equation.", "method": "r²SCAN+rVV10 with PAW at 450 eV, in the DFT code. The learned potential PET-MAD searched for the face's reconstruction and the film's placing, and DFT relaxed the lowest that it found, with the ceramic's lower half held and the film's outer layers rigid. There is no dipole correction. Each material's crystal and surface energy, and an insulator's band edges, were calculated once beforehand, and aren't among this design's timed runs.", "check_against_measurements": {"summary": "No measurement of wetting was found for these crystals, so the values are unchecked. On insulating oxides and halides, the same method's changes were 0.73 J/m² off, against 0.84 for predicting none.", "properties": {}}, "warnings": ["This face's ending names its highest atoms, or an ionic crystal's highest cation, which needn't make up its whole outer plane."], "caution": "Some of these results are doubtful; see the notes after them.", "work_of_adhesion_J_per_m2": 1.03, "work_to_part_J_per_m2": 2.55, "work_to_part_before_sides_relax_J_per_m2": 2.88, "work_to_part_by_PET_MAD_J_per_m2": 2.15, "given_back_as_sides_relax_J_per_m2": {"film": 0.21, "ceramic": 0.11}, "contact_angle_degrees": 0, "metal_surface_energy_J_per_m2": 0.52, "ceramic_surface_energy_mean_of_both_faces_J_per_m2": 2.97, "first_layer_above_highest_ceramic_atom_angstrom": 1.66, "first_layer_to_nearest_ceramic_atom": {"In–V": {"least_angstrom": 2.75, "mean_angstrom": 2.82, "film_atoms": 12, "film_atoms_near_the_least": 12, "near_means_within_angstrom": 0.35}, "In–Si": {"least_angstrom": 2.76, "mean_angstrom": 3.67, "film_atoms": 12, "film_atoms_near_the_least": 4, "near_means_within_angstrom": 0.35}}, "in_the_top_angstrom_of_a_cell_of_the_bare_face": "1 V", "area_angstrom2": 109.0, "film_principal_strains": [0.0006, -0.0445], "angle_as_laid_between_film_shortest_in_plane_bond_and_face_shortest_repeat_degrees": 14.0, "k_mesh": [4, 2, 1], "crystals": ["V₃Si is indexed in Pm-3n, with a = 4.668 Å, as DFT relaxed it. It started from the Crystallography Open Database's entry 2300555, which PET-MAD relaxed first."], "structure_relaxed_by_PET_MAD": {"cell_angstrom": [[4.668, 4.668, 0.0], [-9.337, 14.005, 0.0], [0.0, 0.0, 29.486]], "elements": ["V", "V", "V", "V", "V", "V", "V", "V", "V", "V", "Si", "Si", "Si", "Si", "Si", "V", "V", "V", "V", "V", "V", "V", "V", "V", "V", "V", "V", "V", "V", "V", "Si", "Si", "Si", "Si", "Si", "V", "V", "V", "V", "V", "V", "V", "V", "V", "V", "V", "V", "V", "V", "V", "Si", "Si", "Si", "Si", "Si", "V", "V", "V", "V", "V", "V", "V", "V", "V", "V", "V", "V", "V", "V", "V", "Si", "Si", "Si", "Si", "Si", "V", "V", "V", "V", "V", "In", "In", "In", "In", "In", "In", "In", "In", "In", "In", "In", "In", "In", "In", "In", "In", "In", "In", "In", "In", "In", "In", "In", "In", "In", "In", "In", "In", "In", "In", "In", "In", "In", "In", "In", "In", "In", "In", "In", "In", "In", "In", "In", "In", "In", "In", "In", "In"], "positions_angstrom": [[-2.335, 12.852, 5.627], [-7.003, 12.852, 5.627], [2.333, 3.515, 5.627], [-2.335, 3.515, 5.627], [-2.335, 8.184, 5.627], [-2.335, 10.489, 5.628], [-2.335, 15.158, 5.628], [-7.004, 15.158, 5.628], [2.333, 5.821, 5.628], [-2.335, 5.821, 5.628], [-4.669, 9.337, 5.5], [-4.669, 14.005, 5.5], [4.667, 4.668, 5.5], [-0.001, 4.668, 5.5], [-0.001, 9.337, 5.5], [-4.67, 11.671, 6.493], [-4.67, 16.34, 6.493], [-0.001, 2.334, 6.493], [-0.001, 7.003, 6.493], [-0.001, 11.671, 6.493], [-3.498, 9.337, 7.821], [-3.498, 14.005, 7.821], [-8.166, 14.005, 7.821], [1.17, 4.668, 7.821], [1.17, 9.337, 7.821], [-1.171, 9.336, 7.821], [-5.84, 9.336, 7.821], [-5.84, 14.005, 7.821], [3.497, 4.668, 7.821], [-1.171, 4.668, 7.821], [-2.335, 11.671, 7.857], [-7.003, 11.671, 7.857], [2.334, 2.334, 7.857], [2.334, 7.002, 7.857], [-2.335, 7.002, 7.857], [-4.668, 11.671, 8.978], [-4.668, 16.34, 8.978], [0.0, 2.334, 8.978], [-0.0, 7.003, 8.978], [-4.668, 7.003, 8.978], [-2.336, 12.838, 10.143], [-7.004, 12.85, 10.148], [2.341, 3.508, 10.148], [-2.341, 3.496, 10.154], [-2.339, 8.161, 10.178], [-2.338, 10.496, 10.166], [-7.004, 10.498, 10.135], [-7.005, 15.18, 10.174], [2.344, 5.837, 10.151], [-2.344, 5.827, 10.145], [-4.659, 9.323, 10.157], [-4.681, 14.01, 10.151], [0.007, 0.008, 10.177], [-0.003, 4.669, 10.111], [-0.015, 9.336, 10.161], [-4.669, 11.665, 11.381], [-4.662, 16.359, 11.396], [0.01, 2.322, 11.422], [0.0, 7.022, 11.417], [-4.678, 6.983, 11.417], [-3.581, 9.329, 12.586], [-3.533, 14.013, 12.423], [-8.199, 14.03, 12.544], [1.159, 4.68, 12.355], [1.157, 9.305, 12.446], [-1.15, 9.325, 12.512], [-5.81, 9.323, 12.416], [-5.762, 14.017, 12.553], [3.562, 4.7, 12.543], [-1.133, 4.652, 12.394], [-2.341, 11.677, 12.443], [-7.001, 11.672, 12.417], [2.339, 2.373, 12.452], [2.345, 7.0, 12.462], [-2.348, 6.963, 12.448], [-4.72, 11.77, 13.638], [-4.611, 16.302, 13.65], [-0.004, 2.537, 13.735], [0.044, 6.715, 13.723], [-4.731, 7.044, 13.734], [-2.284, 16.799, 15.36], [-0.587, 14.15, 15.172], [0.222, 9.244, 15.06], [-6.239, 23.401, 15.151], [-4.758, 21.218, 16.662], [-4.708, 18.608, 15.25], [-4.078, 13.994, 15.265], [2.118, 15.739, 15.217], [2.296, 12.58, 15.075], [-8.876, 20.786, 16.633], [-2.909, 23.235, 15.052], [-2.127, 20.134, 15.154], [-0.757, 14.064, 18.288], [-0.042, 11.593, 16.8], [-9.032, 23.298, 18.65], [-2.879, 22.91, 18.263], [-4.478, 17.664, 18.205], [-3.766, 14.596, 18.183], [-2.961, 11.504, 18.276], [2.224, 13.007, 18.238], [-6.137, 24.039, 18.273], [-6.744, 21.068, 18.765], [-2.152, 19.958, 18.248], [-1.389, 17.01, 18.283], [-1.378, 16.916, 21.287], [-0.6, 13.803, 21.287], [-9.159, 24.696, 21.287], [-6.047, 23.918, 21.287], [-5.269, 20.806, 21.287], [-4.491, 17.694, 21.287], [-3.713, 14.582, 21.287], [-2.935, 11.469, 21.287], [-6.825, 27.031, 21.287], [-8.381, 21.584, 21.287], [-7.603, 18.472, 21.287], [-2.156, 20.028, 21.287], [-3.244, 16.221, 23.986], [-2.466, 13.108, 23.986], [-1.688, 9.996, 23.986], [-7.913, 23.223, 23.986], [-7.135, 20.111, 23.986], [-6.357, 16.999, 23.986], [-0.91, 18.555, 23.986], [-0.132, 15.443, 23.986], [0.646, 12.33, 23.986], [-5.579, 25.558, 23.986], [-4.8, 22.445, 23.986], [-4.022, 19.333, 23.986]]}, "structure_relaxed_by_DFT": {"cell_angstrom": [[4.668, 4.668, 0.0], [-9.337, 14.005, 0.0], [0.0, 0.0, 29.486]], "elements": ["V", "V", "V", "V", "V", "V", "V", "V", "V", "V", "Si", "Si", "Si", "Si", "Si", "V", "V", "V", "V", "V", "V", "V", "V", "V", "V", "V", "V", "V", "V", "V", "Si", "Si", "Si", "Si", "Si", "V", "V", "V", "V", "V", "V", "V", "V", "V", "V", "V", "V", "V", "V", "V", "Si", "Si", "Si", "Si", "Si", "V", "V", "V", "V", "V", "V", "V", "V", "V", "V", "V", "V", "V", "V", "V", "Si", "Si", "Si", "Si", "Si", "V", "V", "V", "V", "V", "In", "In", "In", "In", "In", "In", "In", "In", "In", "In", "In", "In", "In", "In", "In", "In", "In", "In", "In", "In", "In", "In", "In", "In", "In", "In", "In", "In", "In", "In", "In", "In", "In", "In", "In", "In", "In", "In", "In", "In", "In", "In", "In", "In", "In", "In", "In", "In"], "positions_angstrom": [[-2.335, 12.852, 5.627], [-7.003, 12.852, 5.627], [2.333, 3.515, 5.627], [-2.335, 3.515, 5.627], [-2.335, 8.184, 5.627], [-2.335, 10.489, 5.628], [-2.335, 15.158, 5.628], [-7.004, 15.158, 5.628], [2.333, 5.821, 5.628], [-2.335, 5.821, 5.628], [-4.669, 9.337, 5.5], [-4.669, 14.005, 5.5], [4.667, 4.668, 5.5], [-0.001, 4.668, 5.5], [-0.001, 9.337, 5.5], [-4.67, 11.671, 6.493], [-4.67, 16.34, 6.493], [-0.001, 2.334, 6.493], [-0.001, 7.003, 6.493], [-0.001, 11.671, 6.493], [-3.498, 9.337, 7.821], [-3.498, 14.005, 7.821], [-8.166, 14.005, 7.821], [1.17, 4.668, 7.821], [1.17, 9.337, 7.821], [-1.171, 9.336, 7.821], [-5.84, 9.336, 7.821], [-5.84, 14.005, 7.821], [3.497, 4.668, 7.821], [-1.171, 4.668, 7.821], [-2.335, 11.671, 7.857], [-7.003, 11.671, 7.857], [2.334, 2.334, 7.857], [2.334, 7.002, 7.857], [-2.335, 7.002, 7.857], [-4.668, 11.671, 8.978], [-4.668, 16.34, 8.978], [0.0, 2.334, 8.978], [0.0, 7.003, 8.978], [-4.668, 7.003, 8.978], [-2.335, 12.829, 10.127], [-7.003, 12.836, 10.144], [2.335, 3.502, 10.132], [-2.342, 3.489, 10.13], [-2.34, 8.158, 10.154], [-2.33, 10.503, 10.151], [-7.002, 10.513, 10.129], [-7.006, 15.184, 10.143], [2.332, 5.849, 10.129], [-2.339, 5.838, 10.136], [-4.659, 9.322, 10.137], [-4.678, 14.009, 10.153], [0.002, 0.003, 10.147], [-0.006, 4.671, 10.096], [-0.009, 9.34, 10.138], [-4.675, 11.656, 11.358], [-4.653, 16.364, 11.375], [0.003, 2.301, 11.399], [-0.009, 7.043, 11.394], [-4.684, 6.977, 11.399], [-3.587, 9.333, 12.577], [-3.55, 14.014, 12.448], [-8.204, 14.035, 12.482], [1.147, 4.671, 12.339], [1.145, 9.322, 12.44], [-1.154, 9.33, 12.492], [-5.804, 9.319, 12.396], [-5.75, 14.014, 12.585], [3.542, 4.686, 12.491], [-1.143, 4.659, 12.376], [-2.344, 11.677, 12.424], [-7.001, 11.676, 12.426], [2.339, 2.362, 12.41], [2.329, 7.002, 12.42], [-2.349, 6.972, 12.418], [-4.684, 11.738, 13.633], [-4.646, 16.308, 13.645], [-0.026, 2.656, 13.718], [0.029, 6.577, 13.721], [-4.732, 7.037, 13.727], [-2.313, 16.837, 15.259], [-0.606, 14.151, 15.158], [0.178, 9.186, 15.056], [-6.295, 23.38, 15.16], [-4.766, 21.216, 16.65], [-4.722, 18.665, 15.18], [-4.175, 13.973, 15.267], [2.128, 15.611, 15.158], [2.297, 12.517, 15.036], [-8.852, 20.749, 16.621], [-2.883, 23.212, 15.052], [-2.205, 20.146, 15.07], [-0.832, 14.055, 18.266], [-0.091, 11.618, 16.736], [-9.036, 23.293, 18.566], [-2.838, 22.91, 18.2], [-4.446, 17.636, 18.13], [-3.782, 14.542, 18.149], [-2.967, 11.443, 18.247], [2.171, 13.001, 18.211], [-6.13, 24.051, 18.264], [-6.752, 21.091, 18.759], [-2.152, 19.937, 18.205], [-1.384, 16.996, 18.223], [-1.362, 16.926, 21.236], [-0.584, 13.814, 21.236], [-9.143, 24.707, 21.236], [-6.031, 23.929, 21.236], [-5.252, 20.817, 21.236], [-4.474, 17.705, 21.236], [-3.696, 14.592, 21.236], [-2.918, 11.48, 21.236], [-6.809, 27.041, 21.236], [-8.365, 21.595, 21.236], [-7.587, 18.483, 21.236], [-2.14, 20.039, 21.236], [-3.228, 16.231, 23.935], [-2.45, 13.119, 23.935], [-1.672, 10.007, 23.935], [-7.896, 23.234, 23.935], [-7.118, 20.122, 23.935], [-6.34, 17.01, 23.935], [-0.894, 18.566, 23.935], [-0.116, 15.453, 23.935], [0.662, 12.341, 23.935], [-5.562, 25.568, 23.935], [-4.784, 22.456, 23.935], [-4.006, 19.344, 23.935]]}, "work_of_adhesion_is_capped": "The calculated work to part is larger than the metal's own work of cohesion, so the work of adhesion is the latter. The work to part is the interface's, and a margin of under about 0.1 J/m² doesn't settle which would break first.", "notes_on_the_results": {"warnings": ["The first layer's atoms have moved sideways against one another by 0.7 Å in rms, so that layer has turned or rearranged under the rest of the film, and the results are for that structure. In PET-MAD this placing takes 2.15 J/m² to part, against a median of 2.12 for all 16.", "Relaxed from where they part, the two sides would give 2.66 J/m². The work to part is less, since a side lies lower when it's relaxed as it was first made.", "In every placing that PET-MAD tried, some atom left its layer, so this interface is not abrupt."]}, "run_times": ["search of a film's placings with PET-MAD (128 atoms): 294 s on 16 vCPUs (AMD EPYC).", "r²SCAN+rVV10 relaxation of a slab, 5 runs (48 to 128 atoms): 36 to 391 s each on 16 vCPUs (AMD EPYC)."]}